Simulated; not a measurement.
{"formula": "LiCdP", "space_group": "F-43m", "property": "relaxed structure and ground state", "method": {"name": "optB88-vdW", "program": "VASP 6.6.1", "in_general": "The crystal is relaxed with density functional theory in VASP, a plane-wave PAW code, using optB88-vdW, a nonlocal van der Waals functional, with spin. DFT starts from a learned potential's guess (PET-MAD or PET-OMat) where that lies near the starting structure, and from the starting structure too where the guess goes far. A few collinear magnetic orders are tried wherever a moment survives, and the relaxation keeps the starting symmetry unless such an order lowers it. All this is at 0 K, for perfectly ordered crystals, without zero-point energy, spin–orbit coupling or a Hubbard U. VASP gives the energies, forces and stresses, and our own optimiser moves the atoms and the cell, with the stress corrected for the finite cutoff."}, "values": {"volume_Å3_per_atom": 19.04, "density_g_per_cm3": 4.37, "formation_energy_eV_per_atom": -0.51, "band_gap_eV": 0.54, "least_direct_gap_eV": 0.54, "magnetic_order": "none"}, "structure": {"cell": {"a": 6.114}, "sites": [["Li", "4a", 0, 0, 0], ["Cd", "4b", 0.5, 0.5, 0.5], ["P", "4c", 0.25, 0.25, 0.25]], "relaxed_in": "optB88-vdW", "starting_structure": "a calculated one from the Open Quantum Materials Database", "before_relaxation": {"space_group": "F-43m", "cell": {"a": 6.094}, "sites": [["Li", "4a", 0, 0, 0], ["Cd", "4b", 0.5, 0.5, 0.5], ["P", "4c", 0.25, 0.25, 0.25]]}}, "notes_on_the_results": {"notes": ["Relaxed LiCdP: space group F-43m, 3 atoms in the primitive cell, 19.04 Å³ per atom, 4.37 g/cm³", "Neighbours: Li has 4 P at 2.65 Å and 6 Cd at 3.06 Å [LiP₄ tetrahedron]. Cd has 4 P at 2.65 Å and 6 Li at 3.06 Å [CdP₄ tetrahedron]. P has 4 Li at 2.65 Å and 4 Cd at 2.65 Å [PLi₄Cd₄ cube].", "Formation energy: −0.510 eV per atom, from bcc Li (space group Im-3m), hcp Cd (space group P6_3/mmc) and black P (space group Cmce; measured enthalpies usually start from red P or else from white P, which lies higher).", "Magnetism: no moments survive from a start with parallel spins.", "Band gap (optB88-vdW): 0.54 eV, direct, at Γ."]}, "run_times": {"this_calculation": ["The learned potential PET-MAD, first guess at the structure, which DFT may not use (3 atoms): 7 s on 4 vCPUs (AMD EPYC).", "VASP, optB88-vdW single point, 3 runs (3 atoms): from 13 s (8×8×8 k-mesh) to 16 s (5×5×5 k-mesh, spin-polarised, light settings) on 16 vCPUs, summing to 43 s.", "The learned potential PET-OMat, finite-difference Hessian to precondition DFT's relaxation (3 atoms): 9 s on 4 vCPUs (Intel Xeon).", "VASP, optB88-vdW relaxation (3 atoms, 6×6×6 k-mesh, 2 steps): 19 s on 16 vCPUs (Intel Xeon).", "VASP, optB88-vdW single point with band energies (3 atoms, 7×7×7 k-mesh, bands at 91 k-points): 20 s on 16 vCPUs (Intel Xeon).", "Together these used 23 vCPU-minutes."]}}